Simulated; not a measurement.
{"formula": "Ba7SrTi8O24", "space_group": "I4mm", "property": "surface energy and band edges", "of": {"face": "(1 0 3)", "terminations": ["half a plane of O, with 2 Ti at 0.13 Å, half a plane of O at 1.11 Å, 2 O at 1.65 Å, half a plane of O at 2.23 Å, 2 Ti at 2.36 Å and BaSr at 2.89 Å beneath it as cut", "2 O, with half a plane of O at 0.51 Å, 2 Ba at 0.99 Å, 2 Ti at 1.51 Å, half a plane of O at 1.65 Å, 2 Ba at 2.12 Å, 2 O at 2.24 Å, half a plane of O at 2.77 Å and 2 Ba at 3.24 Å beneath it as cut"]}, "method": {"name": "r²SCAN on a slab", "program": "dft"}, "notes": ["The cut isn't flat, but goes round some atoms.", "The cut breaks 31.5 Ba–O (2.79 to 2.95 Å) and 8.7 Ti–O (2.00 to 2.29 Å) bonds per nm², for the two new faces together.", "The slab's two sides differ, so its energy and stress are their means, and any pair of numbers is in the order of the terminations.", "The slab is bare and stoichiometric. A learned potential (PET-OMat) chose its cut.", "The remaining notes are on the crystal's structure and ground state.", "The gap in r²SCAN is typically 20 to 30% too narrow, by our tests."], "caution": "Some of these results are doubtful; see the notes after them.", "values": {"mean_surface_energy_J_per_m2": null, "ionisation_energy_eV": null, "electron_affinity_eV": null}, "structure": {"cell": {"a": 7.928, "c": 16.353}, "sites": [["Ba", "2a", 0, 0, 0], ["Ba", "2a", 0, 0, 0.2486], ["Ba", "2a", 0, 0, 0.4981], ["Ba", "4b", 0, 0.5, 0.2488], ["Ba", "4b", 0, 0.5, 0.499], ["Sr", "2a", 0, 0, 0.7528], ["Ti", "8c", 0.2482, 0.2482, 0.6292], ["Ti", "8c", 0.2489, 0.2489, 0.8774], ["O", "8c", 0.2455, 0.2455, 0.7406], ["O", "8c", 0.2494, 0.2494, 0.9894], ["O", "8d", 0.2466, 0, 0.8671], ["O", "8d", 0.2481, 0, 0.6189], ["O", "8d", 0.251, 0, 0.1201], ["O", "8d", 0.2511, 0, 0.3679]], "relaxed_in": "r²SCAN", "starting_structure": "an ordered model of a disordered alloy, made by putting other elements into a structure from the Materials Project or the Crystallography Open Database and relaxing it with the learned potential PET-OMat", "slab": {"atoms": 200, "thickness_A": 22.5, "surface_cell": {"a": 7.93, "b": 14.97, "gamma": 105.4}}}, "ground_state": {"method": "r²SCAN", "program": "dft", "energy_above_hull_meV_per_atom": 4, "magnetic_order": "none"}, "notes_on_the_results": {"notes": ["As cut, the slab has an electric field inside, from a polar cut or from charge that passes between its sides, and it wasn't relaxed. Another termination of this face needn't have one. Such a field tilts a slab's levels, and makes its energy depend on its thickness. So its figures are unreliable, and none is given as a value."], "on_the_method": {"known_error": "None applies, since it gives no value."}}, "run_times": {"this_property": ["The learned potential PET-OMat, first guess at the structure, which DFT may not use (40 atoms): 13 s on 4 vCPUs (AMD EPYC).", "The learned potential PET-OMat, screening and relaxations of candidate slabs, 7 runs: from 84 s (at most 128 atoms, 1 face) to 10 min (at most 200 atoms, 6 faces) on 16 vCPUs, summing to 26 min.", "r²SCAN single point, 29 runs: from 27 s (40 atoms, 42 k-points) to 6.4 min (120 atoms, 49 k-points, cell with vacuum) on 16 vCPUs (AMD EPYC), summing to 80 min.", "r²SCAN single point, 4 runs (cell with vacuum): from 11 min (240 atoms, 24 k-points) to 13 min (200 atoms, 28 k-points) on 32 vCPUs (AMD EPYC), summing to 48 min.", "r²SCAN single point, 4 runs (40 atoms): from 38 s (3×3×3 k-mesh) to 72 s (36 k-points) on 4 vCPUs, summing to 3.9 min.", "r²SCAN relaxation in a fixed cell, 6 runs (cell with vacuum): from 72 s (80 atoms, 4 k-points, 9 steps) to 4.0 min (200 atoms, 3 k-points, 9 steps) on 16 vCPUs (AMD EPYC), summing to 14 min.", "r²SCAN single point with band energies, 3 runs (bands at 14 k-points, cell with vacuum): from 3.0 min (120 atoms, 9 k-points) to 9.0 min (200 atoms, 6 k-points) on 16 vCPUs (AMD EPYC), summing to 20 min.", "r²SCAN single point with band energies (40 atoms, 16 k-points, bands at 1 k-point): 14 s on 4 vCPUs (AMD EPYC).", "HSE06 single point with band energies (40 atoms, 16 k-points, bands at 3 k-points): 88 s on 16 vCPUs (AMD EPYC).", "HSE06 single point, 3 runs (cell with vacuum): from 31 min to 63 min (both of those: 120 atoms, 2 k-points) on 32 vCPUs, summing to 2.1 h.", "Together these used 132 vCPU-hours.", "These runs were for 10 cuts of its faces together."]}}